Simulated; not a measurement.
{"formula": "Cd2MnS3", "space_group": "Cm", "property": "effective masses", "method": {"name": "r²SCAN without spin–orbit coupling or phonons, as the bare bands' conductivity masses, averaged over each edge's carriers at 300 K", "program": "The DFT code and BoltzTraP2 26.3.1", "known_error": "We have no test on magnets, whose masses depend strongly on the functional."}, "notes": ["A carrier's mass is the harmonic mean over directions.", "The distance to the next band is the least at one k-point, among the states within 0.1 eV of the edge.", "The masses are averaged over magnetic domains.", "The moments are held in their order, which a real crystal may have lost at 300 K. Another order, even of nearly the same energy, can halve or double a heavy mass.", "The remaining notes are on the crystal's structure and ground state.", "A non-collinear magnetic order, of which none was calculated, may be lower.", "r²SCAN can choose the wrong magnetic order, or give one to a crystal that really has none."], "caution": "The crystal's structure or ground state is in some doubt; see the notes after the results.", "structure": {"cell": {"a": 15.1, "b": 4.083, "c": 9.72, "beta": 105.23}, "sites": [["Cd", "2a", 0, 0, 0], ["Cd", "2a", 0.0569, 0, 0.6052], ["Cd", "2a", 0.3316, 0, 0.6628], ["Cd", "2a", 0.6688, 0, 0.3255], ["Mn", "2a", 0.3885, 0, 0.2676], ["Mn", "2a", 0.7253, 0, 0.9408], ["S", "2a", 0.209, 0, 0.7996], ["S", "2a", 0.2699, 0, 0.3942], ["S", "2a", 0.537, 0, 0.4432], ["S", "2a", 0.6023, 0, 0.0582], ["S", "2a", 0.871, 0, 0.1257], ["S", "2a", 0.9308, 0, 0.7335]], "relaxed_in": "r²SCAN", "starting_structure": "a calculated one from the Materials Project"}, "values": {"electron_mass_mₑ": 0.25, "electron_density_of_states_mass_mₑ": 0.24, "effective_density_of_conduction_states_at_300_K_per_cm3": 2.9e+18, "distance_to_the_next_conduction_band_of_its_spin_eV": 0.9, "hole_mass_mₑ": 2.4, "hole_masses_by_direction_mₑ": {"along a": 1.7, "normal to the ab plane": 1.8, "along b": 9.7}, "hole_density_of_states_mass_mₑ": 4.4, "effective_density_of_valence_states_at_300_K_per_cm3": 2.3e+20, "distance_to_the_next_valence_band_of_its_spin_eV": 0.01}, "ground_state": {"method": "r²SCAN", "program": "dft", "energy_above_hull_meV_per_atom": 13, "magnetic_order": "antiferromagnetic"}, "notes_on_the_results": {"notes": ["The magnetic cell is twice as large as the crystal's primitive cell. That folds the bands, so the next band can be the same one, brought from another wavevector.", "The remaining notes are on the crystal's structure and ground state.", "In its magnetic order, a distortion shifts atoms by up to 0.02 Å, which is averaged out in the structure that is given.", "Without a U, the gap in r²SCAN of a compound with moments on an open d shell can be several times too narrow."]}, "run_times": {"this_property": ["r²SCAN single point with band energies, 5 runs (24 atoms, 96 k-points, spin-polarised): from 77 s (bands at 61 k-points) to 10 min (bands at 320 k-points) on 16 vCPUs, summing to 38 min.", "BoltzTraP2, band interpolation and Boltzmann transport (24 atoms, 12 bands, 589 irreducible k-points): 9 s on 4 vCPUs (AMD EPYC).", "Together these used 10 vCPU-hours."]}}